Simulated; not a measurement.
{"formula": "V3O5F", "space_group": "Pmn2_1", "property": "surface energy and work function", "of": {"face": "(0 1 0)", "termination": "O (out of OF), with half a plane of V at 1.01 Å, O at 1.74 Å, O at 2.07 Å, O at 2.28 Å, half a plane of V at 2.90 Å, V at 3.26 Å, F (out of OF) at 3.96 Å and O at 4.13 Å beneath it as cut"}, "method": {"name": "r²SCAN on a slab", "program": "dft"}, "notes": ["The cut isn't flat, but goes round some atoms.", "The cut breaks 10.0 V–O (1.93 to 1.97 Å) and 5.0 V–F (2.22 Å) bonds per nm², for the two new faces together.", "The slab is bare and stoichiometric. A learned potential (PET-OMat) chose its cut and starting positions, from which r²SCAN relaxed it.", "The remaining notes are on the crystal's structure and ground state.", "Without a U, r²SCAN can turn an insulating oxide or halide with moments into a metal.", "r²SCAN can give a metal moments that are too large, or that the real one lacks, and can choose the wrong order."], "caution": "Some of these results are doubtful; see the notes after them.", "structure": {"cell": {"a": 2.937, "b": 4.548, "c": 13.672}, "sites": [["V", "2a", 0, 0.2068, 0], ["V", "2a", 0, 0.2093, 0.3147], ["V", "2a", 0, 0.2891, 0.657], ["O", "2a", 0, 0.5198, 0.2232], ["O", "2a", 0, 0.5714, 0.5512], ["O", "2a", 0, 0.9276, 0.0896], ["O", "2a", 0, 0.953, 0.4214], ["O", "2a", 0, 0.9744, 0.7556], ["F", "2a", 0, 0.5568, 0.8866]], "relaxed_in": "r²SCAN", "starting_structure": "a calculated one from the Materials Project", "slab": {"atoms": 54, "thickness_A": 13.6, "surface_cell": {"a": 2.94, "b": 13.67, "gamma": 90.0}}}, "values": {"surface_energy_J_per_m2": null, "work_function_eV": null}, "ground_state": {"method": "r²SCAN", "program": "dft", "energy_above_hull_meV_per_atom": 6, "magnetic_order": "ferromagnetic"}, "notes_on_the_results": {"notes": ["More than 3.5 Å below the face, neighbouring atoms move 0.5 Å against each other as the slab relaxes, so it may no longer be a piece of this crystal. So its figures are unreliable, and none is given as a value.", "In r²SCAN+U (U = 1 eV on V) the crystal has a gap of 0.36 eV. Here it's relaxed and cut without the U, which our slabs keep only for closed shells, or for magnets with a clear gap. The slab's d or f electrons may still have settled in other orbitals than the crystal's, which isn't checked directly.", "The remaining notes are on the crystal's structure and ground state.", "The crystal lies 6 meV per atom above another structure of this formula, one from the Materials Project in space group Pmn2_1 too but with its atoms arranged differently."], "on_the_method": {"known_error": "None applies, since it gives no value."}}, "run_times": {"this_property": ["The learned potential PET-OMat, first guess at the structure, which DFT may not use (18 atoms): 10 s on 4 vCPUs (AMD EPYC).", "The learned potential PET-OMat, screening and relaxations of candidate slabs, 4 runs: from 75 s (at most 96 atoms, 1 face) to 3.8 min (at most 96 atoms, 12 faces) on 16 vCPUs (AMD EPYC), summing to 8.8 min.", "r²SCAN relaxation in a fixed cell, 3 runs (spin-polarised, cell with vacuum): from 71 s (18 atoms, 104 k-points, 9 steps) to 9.8 min (54 atoms, 39 k-points, 11 steps) on 16 vCPUs (AMD EPYC), summing to 20 min.", "r²SCAN single point, 6 runs (spin-polarised): from 71 s (18 atoms, 228 k-points, cell with vacuum) to 8.9 min (72 atoms, 57 k-points, cell with vacuum) on 16 vCPUs (AMD EPYC), summing to 21 min.", "Together these used 13 vCPU-hours.", "These runs were for 3 cuts of its faces together."]}}